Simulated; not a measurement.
{"formula": "CuAlTeSe", "space_group": "Cc", "property": "point defect", "of": {"defect": "F on Se's site"}, "method": {"name": "HSE06 supercell at one k-point, with the atoms held where r²SCAN left them after a search in PBEsol, and corrected for its size", "program": "VASP 6.6.1, with our DFT code for the band gap and the permittivities, and pydefect 0.10.1 for the correction"}, "notes": ["Charges from +1 to −3 were calculated, in a supercell of 48 atoms whose images lie 10.8 Å apart. There, at one mean-value k-point, away from Γ, VASP relaxed 21 defect structures with PBEsol, and then, with r²SCAN, the best at each charge that the defect held. A relaxation stops, often at its first step in the second functional, once it is predicted to gain under 4 meV more in the first or 8 meV in the second, and that gain is counted. One that runs out of steps may have up to 50 meV left. The size correction (after Kumagai and Oba) uses a static permittivity of 9.6 to 9.9 by axis.", "Only the nearest neighbours are listed, so longer bonds may be left out.", "The remaining notes are on the crystal's structure and ground state.", "r²SCAN puts Cu's and Ag's filled d levels too high, so such a compound's gap is typically 0.6 to 1.1 eV too narrow, and can close."], "values": {"host_band_gap_eV": 2.16, "stable_charges": [1, -1], "further_charges_may_be_stable": true, "transition_levels": [{"charges": "+1/-1", "above_valence_band_eV": 1.4, "below_conduction_band_eV": 0.76}]}, "structure": {"cell": {"a": 8.228, "b": 8.225, "c": 7.037, "beta": 124.99}, "sites": [["Cu", "4a", 0, 0.1375, 0], ["Al", "4a", 0.0245, 0.3869, 0.499], ["Te", "4a", 0.1355, 0.1218, 0.7498], ["Se", "4a", 0.1385, 0.3758, 0.2491]], "relaxed_in": "r²SCAN", "starting_structure": "a calculated one from the Open Quantum Materials Database"}, "ground_state": {"method": "r²SCAN", "program": "our DFT code", "energy_above_hull_meV_per_atom": 16, "magnetic_order": "none"}, "notes_on_the_results": {"notes": ["VASP then ran HSE06 on six of the defect's structures and on the perfect cell, with the atoms held. Those are the states that were stable in r²SCAN or might become so, and the hybrid hasn't tested any other charge. The valence-band top is the perfect cell's highest level, moved by r²SCAN's step from its k-point to the true top, and the gap of 2.2 eV is HSE06's by our DFT code. These values leave out spin–orbit coupling, which narrows the ground state's gap by 0.05 eV.", "As the Fermi level rises through the gap, the defect's charge goes from +1 to −1. (+1/−1) lies 1.40 eV above the valence-band top and 0.76 eV below the conduction-band bottom. It takes more than one electron at once, but there the charge 0 lies 0.09 eV higher, so near that a negative U isn't shown.", "Counting from the valence-band top, the study from r²SCAN's energies, in the same gap, has (+1/−1) at 1.35 eV; (−1/−2) at 2.16 eV. Not all of that study's levels are settled.", "At a charge of +1, it has 2 Al at 1.88 Å, where Se had 2 Al at 2.43 Å and 2 Cu at 2.44 Å (of which 2 Cu are now 3.84 Å away), and lies 1.0 Å off the site, and 2 Cu atoms have moved 0.7 to 0.8 Å away from the defect's site. At a charge of −1, it has 1 Al at 1.71 Å and 1 Cu at 2.26 Å, where Se had 2 Al at 2.43 Å and 2 Cu at 2.44 Å (of which 1 Cu is now 3.02 Å away and 1 Al is now 3.36 Å away), and lies 1.7 Å off the site, and one Cu atom has moved 1.1 Å towards the defect's site."], "on_the_method": {"known_error": "Twenty donors' levels were 0.13 eV from measured ones on average, but the eight deeper than 0.1 eV were 0.3 off and the worst 1.2."}}, "run_times": {"this_property": ["Our DFT code, r²SCAN single point (8 atoms, 60 k-points): 10 s on 4 vCPUs (Intel Xeon).", "Our DFT code, HSE06 single point with band energies (8 atoms, 60 k-points, bands at 3 k-points): 89 s on 16 vCPUs (Intel Xeon).", "Our DFT code, r²SCAN single point with band energies (8 atoms, 100 k-points, bands at 4 k-points): 20 s on 4 vCPUs (Intel Xeon).", "Our DFT code, r²SCAN DFPT Γ-point phonons, permittivity and Born charges with their ground state (8 atoms, 75 k-points, 320-point k-mesh for the density and further k-points of its own for the field's response): 83 s on 16 vCPUs (AMD EPYC).", "pydefect, finite-size charge corrections, 30 runs: 2 to 4 s each on 4 vCPUs, summing to 76 s.", "Its runs, timed or not, include those on the perfect crystal, and the semilocal search for the defect's structures."]}}